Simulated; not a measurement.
{"formula": "Pd5AuAl", "space_group": "P4/mmm", "property": "optical response and colour of a metal", "method": {"name": "r²SCAN", "program": "dft", "known_error": "In our tests on 21 metals, its reflectance near 633 nm missed the measured one by 4 percentage points in the median, but by 19 to 28 in copper, TiN and AuAl₂, and in an earlier test by 38 in VN."}, "notes": ["The spectrum is that of independent particles, without local fields or spin–orbit coupling. The free electrons' damping isn't calculated, but taken as 0.1 eV. The transitions between bands are smeared by 0.1 eV, and their lifetimes, which would smooth peaks and dips, are left out.", "A reflectance is a flat surface's at normal incidence, and the colour is that of its mirror reflection in daylight. They and ε are means over polarisations. The film is free-standing and has that mean ε, and the sunlight is AM1.5G. The sphere is far smaller than the wavelength, and a value for a range is a mean over photon energy.", "The lowest plasmon is taken as the first energy at which ε₁ rises through zero with an ε₂ under 2, or under 5 if that zero is sharp."], "structure": {"cell": {"a": 3.997, "c": 6.91}, "sites": [["Pd", "1a", 0, 0, 0], ["Pd", "4i", 0, 0.5, 0.2893], ["Au", "1c", 0.5, 0.5, 0], ["Al", "1b", 0, 0, 0.5]], "relaxed_in": "r²SCAN", "starting_structure": "a calculated one from the Alexandria database"}, "values": {"unscreened_plasma_energy_of_free_electrons_eV": 5.61, "least_unscreened_plasma_energy_over_polarisations_eV": 4.87, "polarisation_of_plasmon_and_onset": "across c", "lowest_plasmon_eV": null, "interband_onset_eV": null, "reflectance_percent": {"450 nm": 52, "550 nm": 56, "633 nm": 59, "650 nm": 60}, "permittivity_at_633_nm": {"ε1": -6.0, "ε2": 17}, "interband_ε2": {"0.5 eV": 24, "0.75 eV": 28, "1 eV": 31, "1.25 eV": 27, "1.5 eV": 22, "2 eV": 16, "3 eV": 10, "5 eV": 5.3}, "plasmonic_quality_−ε1/ε2_at_633_nm": 0.36, "colour_CIELAB": {"L*": 80, "a*": 1, "b*": 4, "C*": 4}, "sunlight_absorbed_by_an_opaque_piece_percent": 37, "daylight_through_a_10_nm_film_percent": 28, "width_of_hyperbolic_range_eV": 0.0, "absorption_of_a_small_sphere_in_water_um2_per_um3": {"400 to 700 nm": 20, "700 to 1350 nm": 5.2}, "mean_interband_ε2_from_800_to_2500_nm": 27}, "ground_state": {"method": "r²SCAN", "program": "dft", "energy_above_hull_meV_per_atom": 81, "magnetic_order": "none"}, "notes_on_the_results": {"notes": ["The free electrons' plasma energy is 5.61 eV (5.9 across c and 4.9 along c). The plasmon is given for light polarised across c, where the crystal conducts best. That polarisation's ε₁ first rises through zero at 6.95 eV, but with an ε₂ of 2.8 that is too damped to count as a plasmon. With such a loss a zero counts only if its width is under a fifth of its energy, and this one's width is 2.74 eV. That polarisation has no plasmon up to 24 eV.", "Up to 8 eV, the mean ε₂ of the transitions between bands has a local peak of 32 at 1.0 eV. For light polarised across c, the ε₂ of the transitions between bands is already over 1 at 0.3 eV, the lowest energy that is looked at, so no onset is given.", "The absorption of a small sphere of it in water has no strong, clear peak between 0.5 and 5 eV, but rises to 89 μm² per μm³ by 5 eV. The sphere's plasmon needs ε₁ near −3.5 and a small ε₂.", "From 0.72 eV to 0.84 eV, ε₁ is negative for one polarisation and positive for another. But to count as hyperbolic it has to be larger in size than ε₂ in both, and no such range is 0.05 eV wide. Within that stretch it comes nearest at 0.76 eV, where ε is −44 + 33i across c and 3.4 + 42i along c."]}, "run_times": {"this_property": ["r²SCAN single point with independent-particle optics (7 atoms, 512 k-points, 117 bands, k·p interpolation between the k-points): 77 s on 4 vCPUs (AMD EPYC)."]}}